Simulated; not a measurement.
{"conductor": "Ru (hcp)", "boundary": "(11-22)[1-100] symmetric tilt boundary", "disorientation_deg": 65, "guest": "S", "series": ["The resistance that guests add to the (11-22)[1-100] symmetric tilt boundary of Ru (hcp)", "The resistance that S adds to conductors' grain boundaries"], "method": "Landauer transmission at zero bias between two semi-infinite perfect crystals, from plane-wave PAW DFT in our DFT code, in r²SCAN, PBEsol and LAK (the meta-GGA of Lebeda, Aschebrock and Kümmel), all on one structure. The junction's potential comes from a slab of 86 atoms, with about 15 Å or more of each crystal, k-points that span 38 Å or more, a Gaussian smearing of 0.1 eV and no search for lower electronic states. Each crystal's potential comes from a bulk run of its own. The plane waves fade out smoothly around 450 eV in r²SCAN, 360 eV in PBEsol and 570 eV in LAK. The conductance per area, G, is averaged over the electrons' energies at 300 K, with the atoms at rest, and is summed over 527 inequivalent k-points in r²SCAN, which the program refined. With G₁ and G₂ the perfect crystals' ballistic conductances, the specific resistance is 1/G − (1/G₁ + 1/G₂)/2, a formula that takes the arriving electrons' directions to be randomised. 1 fΩ m² is 10⁻¹⁵ Ω m². Those sizes and methods are of the cell with 4.23 guests per nm². The clean boundary has the same cutoffs, in its own repeat.", "structure_found_by": "The clean boundary is flat, ordered and at 0 K. 2,347 trials on interatomic potentials, ranked by the learned potential PET-MAD, proposed its forms. r²SCAN relaxed the best in a periodic bicrystal, whose boundaries are about 13 Å apart, and this is the lowest that ended soundly, or the simplest that ties with it. It was then set between two perfect crystals at r²SCAN's lattice, which were held at the offset of that bicrystal's grains, and r²SCAN relaxed the 20 Å between them again, in a slab with about 7 Å or more of each. At 1.06 guests per nm², a learned potential proposed the guest's sites, r²SCAN relaxed 5 of them, and the lowest sound one was taken. Each denser cell starts from that site in a smaller repeat, with no new search, so it needn't be the lowest form at its coverage, and whether it would form wasn't calculated. Every cell was relaxed as a bicrystal with guests at one of its two boundaries, whose grains could part and slide, and then between perfect crystals as the clean one was. The guests are an ordered array, and not a random one. The dilute guest had no moment over 0.1 μB, so no cell has spin.", "tests": "On 15 ordered grain boundaries in 11 conductors, 25 Å of each crystal in the slab changed the resistance by at most 0.5%. Relaxing a region about 10 Å thicker around each of those boundaries changed its resistance by at most 2%. As a second code, SIESTA with TBtrans repeated 200 of our smaller ordered boundaries in PBEsol, on the same structures and by the same formula. Of those, 95 had a guest, and 183 were drawn at random. It gave no result on 2 more. Our DFT code's whole resistance differed from SIESTA's by a median 1.3%, and by at most 20%. In seven null tests, in which the guest was the host's own atom in a shaken supercell, the resistance came within 1.5% of the clean boundary's, and our margin for a real change is twice that. Without the refined run, what the guests add in the main method moved by a median 0.2% of the clean boundary's resistance, and by at most 3%, in 51 cells of 19 cases. A null test at copper's coherent twin was then 3.6% off, so without that run the margin is 7% at a boundary that reflects under a tenth.", "lab_check": "We found no usable measurement of what a known amount of an impurity adds to a boundary's resistance. On elemental metals' clean boundaries this method missed its lab check, as in earlier studies, since real polycrystals resisted up to several times as much.", "the_dilute_site": {"about": "In r²SCAN, PBEsol and RPBE, on r²SCAN's structures, scaled to each method's lattice, at a fixed length and at 0 K. A negative energy favours the boundary over the guest's lowest site in the bulk. In 20 tests, twice the area moved such an energy by about 0.04 eV on average (3 to 6% of the mean size), and by 0.2 eV at most. The lab check above isn't of these energies.", "sort": "in place of Ru", "distance_from_the_boundary's_plane_A": 1.23, "segregation_energy_eV": {"r²SCAN": -0.89, "PBEsol": -0.87, "RPBE": -0.82}}, "by_coverage": [{"guests_per_nm2": 1.06, "guests'_spacing_along_their_rows_and_between_those_A": [10.1, 9.3], "doubts": ["Some of these results are doubtful; see the notes after them."], "results": {"r²SCAN": {"specific_resistance_fOhm_m2": 0.482, "conductance_per_fOhm_m2": 0.9287, "perfect_crystal's_ballistic_conductance_per_fOhm_m2": 1.68, "percent_of_channels_reflected": 44.7, "program's_estimate_of_the_k_sum's_error_in_the_conductance_percent": 0.9}, "PBEsol": {"specific_resistance_fOhm_m2": 0.484, "conductance_per_fOhm_m2": 0.9244, "perfect_crystal's_ballistic_conductance_per_fOhm_m2": 1.67, "percent_of_channels_reflected": 44.7, "program's_estimate_of_the_k_sum's_error_in_the_conductance_percent": 0.9}, "LAK": {"specific_resistance_fOhm_m2": 0.482, "conductance_per_fOhm_m2": 0.9293, "perfect_crystal's_ballistic_conductance_per_fOhm_m2": 1.68, "percent_of_channels_reflected": 44.8, "program's_estimate_of_the_k_sum's_error_in_the_conductance_percent": 0.9}}, "clean_boundary's_specific_resistance_fOhm_m2": {"r²SCAN": 0.392, "PBEsol": 0.393, "LAK": 0.394}, "added_resistance_fOhm_m2": {"r²SCAN": 0.09, "PBEsol": 0.09, "LAK": 0.089}, "added_as_percent_of_the_clean": {"r²SCAN": 23, "PBEsol": 23, "LAK": 23}, "agreement": "All 3 methods with a value have it raise the resistance, by 23%.", "in_r²SCAN": {"guest's_neighbours_within_1.25_times_its_shortest_bonds_A": {"Ru": [2.33, 2.35, 2.41, 2.43, 2.53, 2.81, 2.84, 2.88, 2.91]}, "widening_over_the_clean_boundary_A": -0.01, "grains'_slide_from_the_start_A": 0.01, "largest_change_in_a_distance_under_3.5_A_from_the_start_A": 0.01, "guest's_Bader_charge_e": -0.57}, "notes_on_the_results": {"doubts": ["In r²SCAN and PBEsol and LAK this cell or the clean one lacks the second, refined self-consistent run, so their difference is less sure."]}}, {"guests_per_nm2": 4.23, "guests'_spacing_along_their_rows_and_between_those_A": [4.7, 5.0], "doubts": ["Some of these results are doubtful; see the notes after them."], "results": {"r²SCAN": {"specific_resistance_fOhm_m2": 0.737, "conductance_per_fOhm_m2": 0.7499, "perfect_crystal's_ballistic_conductance_per_fOhm_m2": 1.68, "percent_of_channels_reflected": 55.3, "program's_estimate_of_the_k_sum's_error_in_the_conductance_percent": 0.8}, "PBEsol": {"specific_resistance_fOhm_m2": 0.73, "conductance_per_fOhm_m2": 0.7521, "perfect_crystal's_ballistic_conductance_per_fOhm_m2": 1.67, "percent_of_channels_reflected": 54.9, "program's_estimate_of_the_k_sum's_error_in_the_conductance_percent": 0.8}, "LAK": {"specific_resistance_fOhm_m2": 0.748, "conductance_per_fOhm_m2": 0.7449, "perfect_crystal's_ballistic_conductance_per_fOhm_m2": 1.68, "percent_of_channels_reflected": 55.7, "program's_estimate_of_the_k_sum's_error_in_the_conductance_percent": 0.8}}, "clean_boundary's_specific_resistance_fOhm_m2": {"r²SCAN": 0.392, "PBEsol": 0.393, "LAK": 0.394}, "added_resistance_fOhm_m2": {"r²SCAN": 0.345, "PBEsol": 0.337, "LAK": 0.355}, "added_as_percent_of_the_clean": {"r²SCAN": 88, "PBEsol": 86, "LAK": 90}, "agreement": "All 3 methods with a value have it raise the resistance, by 86% to 90%.", "in_r²SCAN": {"guest's_neighbours_within_1.25_times_its_shortest_bonds_A": {"Ru": [2.37, 2.38, 2.41, 2.43, 2.63, 2.67, 2.75, 2.88, 2.91]}, "widening_over_the_clean_boundary_A": -0.02, "grains'_slide_from_the_start_A": 0.16, "largest_change_in_a_distance_under_3.5_A_from_the_start_A": 0.23, "guest's_Bader_charge_e": -0.56}, "notes_on_the_results": {"doubts": ["In r²SCAN and PBEsol and LAK this cell or the clean one lacks the second, refined self-consistent run, so their difference is less sure."]}}], "the_boundary": {"about": "In r²SCAN, for the clean boundary in the periodic bicrystal. A bond joins atoms within 3.24 Å. An atom is disturbed if its neighbours lie, as a root mean square, over a tenth of the shortest bond from their places in either grain.", "lattice_constants_A": [2.704, 2.704, 4.262], "energy_J_m2": 0.768, "excess_volume_A3_per_A2": 0.13, "repeat's_area_A2": 23.6, "the_boundary's_plane_is": "a mirror", "disturbed_atoms_per_nm2": 25.4, "net_bonds_missing_per_nm2": 8.5, "shortest_distances_A": {"bicrystal": {"Ru–Ru": 2.5}, "bulk": {"Ru–Ru": 2.64}}}, "structure_at_4.23_guests_per_nm2": {"guest's_place_among_the_atoms_between_counted_from_0": 15, "repeat_in_the_plane_A": [[4.6836, 0.0, 0.0], [0.0, 5.0477, 0.0]], "lower_crystal": {"fills_the_heights_below_A": 2.918, "vectors_A": [[4.6836, 0.0, 0.0], [0.0, 5.0477, 0.0], [-2.3418, 0.7243, 1.1417]], "atoms_A": [["Ru", -0.785, 3.424, 5.773], ["Ru", 0.777, 1.625, 6.914]]}, "atoms_between_A": [["Ru", 3.119, 4.503, 3.489], ["Ru", 3.898, 1.984, 3.488], ["Ru", 0.779, 0.188, 4.629], ["Ru", 1.558, 2.707, 4.63], ["Ru", 3.118, 0.908, 5.781], ["Ru", 3.897, 3.441, 5.768], ["Ru", 0.773, 1.639, 6.894], ["Ru", 1.555, 4.155, 6.926], ["Ru", 3.115, 2.357, 8.051], ["Ru", 3.908, 4.882, 8.063], ["Ru", 1.59, 0.538, 9.139], ["Ru", 0.767, 3.091, 9.213], ["Ru", 3.86, 1.254, 10.324], ["Ru", 3.101, 3.78, 10.398], ["Ru", 0.765, 4.619, 11.388], ["S", 1.86, 1.738, 11.505], ["Ru", 3.232, 0.163, 12.701], ["Ru", 4.103, 2.74, 12.738], ["Ru", 1.746, 2.035, 13.862], ["Ru", 0.913, 4.547, 13.93], ["Ru", 4.068, 1.316, 15.004], ["Ru", 3.26, 3.829, 15.008], ["Ru", 0.935, 3.114, 16.162], ["Ru", 1.724, 0.601, 16.162], ["Ru", 4.055, 4.908, 17.298], ["Ru", 3.28, 2.386, 17.299], ["Ru", 0.937, 1.653, 18.444], ["Ru", 1.721, 4.179, 18.445], ["Ru", 4.059, 3.461, 19.578], ["Ru", 3.281, 0.937, 19.58], ["Ru", 1.718, 2.736, 20.721], ["Ru", 0.938, 0.212, 20.719], ["Ru", 4.059, 2.008, 21.865], ["Ru", 3.282, 4.532, 21.866]], "upper_crystal": {"fills_the_heights_above_A": 22.434, "vectors_A": [[-4.6836, 0.0, 0.0], [0.0, -5.0477, 0.0], [2.3418, -0.7243, 1.1417]], "atoms_A": [["Ru", 5.621, 1.654, 18.438], ["Ru", 4.06, 3.454, 19.58]]}}, "run_times": ["r²SCAN relaxation between two leads, in our DFT code (58 atoms): 11 s on one H200.", "r²SCAN relaxation of a bicrystal and its third vector, in our DFT code, 2 runs (176 atoms): 48 to 208 s each on 32 vCPUs (AMD EPYC).", "r²SCAN relaxation between two leads, in our DFT code, 2 runs (58 to 232 atoms): 99 to 1,247 s each on 32 vCPUs (AMD EPYC, Intel Xeon).", "r²SCAN transmission in our DFT code (344 atoms): 589 s on one H100.", "PBEsol transmission in our DFT code, 2 runs (86 to 344 atoms): 49 to 526 s each on one H100.", "LAK transmission in our DFT code (344 atoms): 717 s on one H100.", "r²SCAN transmission in our DFT code, 2 runs (86 atoms): 382 to 2,045 s each on 32 vCPUs (Intel Xeon).", "LAK transmission in our DFT code, 2 runs (86 atoms): 782 to 1,362 s each on 32 vCPUs (AMD EPYC 9755, Intel Xeon).", "r²SCAN relaxation of a bicrystal and its third vector, in our DFT code, 2 runs (44 atoms): 20 to 200 s each on 16 vCPUs (AMD EPYC, Intel Xeon).", "PBEsol transmission in our DFT code (86 atoms): 539 s on 32 vCPUs (AMD EPYC)."]}